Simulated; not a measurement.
{"formula": "Y2Zn5Sn", "space_group": "Cmcm", "property": "Bader charges", "method": {"name": "r²SCAN, with Bader's analysis of the density", "program": "our DFT code", "known_error": "In our tests on over 100 crystals, our DFT code's and VASP's mean charges of an element differed by 0.01 e in the median, and by about 0.3 e at most, in perchlorates, where our DFT code's match a calculation with all the electrons."}, "notes": ["Sites are numbered by element in the order of the structure's list, and are given only where an element's atoms differ by 0.05 e or more.", "A Bader charge is not an oxidation state: in a salt it's usually smaller, and in an alloy it also counts how the atoms share the space.", "Our own script averages the atoms' charges, and gives any maximum of the density on a bond between two like atoms of a non-metal or metalloid to those atoms.", "Electrons between the atoms, as in an electride, count as an atom's unless the density has a maximum there.", "The values leave out spin–orbit coupling."], "structure": {"cell": {"a": 4.305, "b": 16.138, "c": 8.939}, "sites": [["Y", "4a", 0, 0, 0], ["Y", "4c", 0, 0.2023, 0.25], ["Zn", "4c", 0, 0.3902, 0.25], ["Zn", "8f", 0, 0.1868, 0.6089], ["Zn", "8f", 0, 0.3435, 0.5183], ["Sn", "4c", 0, 0.5521, 0.25]], "relaxed_in": "r²SCAN", "starting_structure": "a calculated one from the Alexandria database"}, "values": {"mean_charges_e": {"Y": 1.65, "Zn": -0.41, "Sn": -1.26}, "charges_of_unlike_sites_e": {"Zn1": -0.19, "Zn2": -0.48, "Zn3": -0.45}, "mean_basin_volumes_Å3": {"Y": 16.7, "Zn": 17.9, "Sn": 32.4}}, "ground_state": {"method": "r²SCAN", "program": "our DFT code", "energy_above_hull_meV_per_atom": 0, "magnetic_order": "none"}, "run_times": {"this_property": ["Our DFT code, r²SCAN single point with Bader charges (16 atoms, 270 k-points): 21 s on 16 vCPUs (AMD EPYC)."]}}